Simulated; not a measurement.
{"formula": "YBi(AsO4)2", "space_group": "I-4m2", "property": "band gap", "method": {"name": "HSE06, without phonons or spin–orbit coupling, but for the values that name the coupling", "program": "dft", "known_error": "In our tests on 56 compounds of Tl, Pb or Bi, HSE06 without spin–orbit coupling missed the measured gap by 0.5 eV on average, and was usually too wide."}, "notes": ["The change that spin–orbit coupling makes to the gap is from HSE06 made self-consistent with it.", "In our tests on 16 gaps under 4 eV, HSE06 with the coupling was 0.2 eV narrower than measured on average, and it can be 1 eV narrower in an ionic crystal.", "Coordinates of k are in the reciprocal axes of the conventional cell."], "values": {"band_gap_eV": 4.74, "gap_type": "direct", "valence_top_at": "zone-boundary point k = (0.5, 0.5, 0)", "conduction_bottom_at": "zone-boundary point k = (0.5, 0.5, 0)", "least_direct_gap_eV": 4.74, "band_gap_with_spin_orbit_eV": 4.09, "gap_type_with_spin_orbit": "indirect", "least_direct_gap_with_spin_orbit_eV": 4.16}, "structure": {"cell": {"a": 7.176, "c": 6.371}, "sites": [["Y", "2a", 0, 0, 0], ["Bi", "2c", 0, 0.5, 0.25], ["As", "2b", 0, 0, 0.5], ["As", "2d", 0, 0.5, 0.75], ["O", "8i", 0.1764, 0, 0.676], ["O", "8i", 0.3171, 0, 0.0825]], "relaxed_in": "r²SCAN", "starting_structure": "a calculated one, made by putting other elements into a structure from the Materials Project or the Crystallography Open Database and relaxing it with the learned potential PET-OMat"}, "ground_state": {"method": "r²SCAN", "program": "dft", "energy_above_hull_meV_per_atom": 13, "band_gap_eV": 3.9, "band_gap_with_spin_orbit_eV": 3.33, "magnetic_order": "none"}, "run_times": {"this_property": ["HSE06 single point with band energies, 2 runs (12 atoms): 16 s (3×3×3 k-mesh, bands at 2 k-points) and 23 s (32 k-points, bands at 1 k-point) on 16 vCPUs (AMD EPYC).", "HSE06+SOC single point with band energies (12 atoms, 3×3×3 k-mesh, bands at 2 k-points): 92 s on 16 vCPUs (AMD EPYC).", "Together these used 35 vCPU-minutes."]}}